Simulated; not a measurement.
{"case": "Sb in place of Ge or Si at the interface of SiO₂ on Si₀.₇₅Ge₀.₂₅(001)", "method": "The results below are calculated by density functional theory, and not measured. Each follows the name of its functional. The learned potential PET-MAD relaxed 334 starting structures. From its lowest, undistorted sites and displacements of the best, r²SCAN in our DFT code (PAW, 500 eV, Gaussian smearing of 0.1 eV) relaxed 31 to 0.02 eV/Å on a shifted 3×3 k-mesh, and gave the listed sites' values on 5×5. The slab has a dipole correction. Its two ends are held, at the distance that PET-MAD's relaxation or else the clean cell gave, unless r²SCAN's stress across it was over 0.3 GPa and so reset that. HSE06, also in our DFT code, ran on the whole cell at r²SCAN's structures. Its value is its difference from r²SCAN on 3×3, added to r²SCAN's. Taking that on 2×2 instead moves the energies and shifts that are given by up to 0.01 eV. For the lower density, only each region's lowest site, and any undistorted rival of a distorted one, were relaxed again by r²SCAN in a wider cell, with spin where they had it and values on 3×3. The meshes leave a change of under about 0.03 eV between the densities unresolved. A site has spin only where a moment is given, but HSE06 also allows it on the others that have no wide gap. Nothing has spin–orbit coupling.", "check_against_measurements": "This method failed its check against measurements: at Si/SiO₂, r²SCAN missed six segregation energies from silicon's interior by 0.46 eV (root mean square), binding all five donors and acceptors 0.4 to 0.5 eV too weakly, and HSE06 did no better. Four energies that involve the oxide's interior put the dopant 2.5 to 4.6 eV too high there, and five potential steps missed measured changes in the band offset, mostly at unknown densities of dopant, by 1.06 eV, against 0.64 eV for guessing no change. No measurement tested the offsets themselves, which site is lowest, or any interface but SiO₂ on Si and on SiC.", "numerical_checks": "In 13 cases at insulators, r²SCAN single points in VASP came within 0.06 eV of our DFT code's for one segregation energy each and any shift, and a finer k-mesh moved those by up to 0.03 eV. A longer search found one lower site for that energy, of N by 0.18 eV, and a form of Se in Si that only a dense sheet can take.", "limits": "This is one ordered interface at 0 K, with one dopant atom in each cell. It has no steps, dislocations, vacancies, clusters or second phases, which can dominate a real sample, and nothing tests whether so much of the dopant would dissolve.", "interface": "Calculated figures here are r²SCAN's, unless another method is named. The slab has 29 Å of Si₀.₇₅Ge₀.₂₅(001), at r²SCAN's lattice constant (a = 5.495 Å), under 17 Å of SiO₂. The Si₀.₇₅Ge₀.₂₅ is an ordered stand-in for the random alloy, in which every atom has one Ge and three Si neighbours. Its planes come in pairs, alternately of pure Si and half Ge, and it ends in one plane of pure Si, so no Ge bonds to O. The oxide is one small network of SiO₄ tetrahedra, of about 2.2 g/cm³ on average, which stands in for the glass but repeats with the cell. The middle of its widest cage is about 3.0 Å from the nearest atom. No bond dangles, and hydrogen closes both outer faces. The cell has four Si atoms that bond both to O and to the semiconductor, with which they are counted. They lie in one plane, and each has two O neighbours. Two O atoms each bridge two of them. It is from 144 networks that were annealed by switching bonds under a model of springs. Of the denser ones, the learned potential PET-MAD picked and annealed four of low energy, and r²SCAN's energies chose among those. A real interface has many local structures, and this is only one. It was relaxed in r²SCAN with its top free, and its outer atoms at both ends are held from then on. Two dozen coolings of 3 ps with PET-MAD, which began at 700 to 1900 K, all returned to it.", "definitions": "The segregation energy is that of the cell with Sb on the lowest site found at the interface, less that with it on the lowest found in one side's interior, both in place of Ge or Si. It is negative where the dopant prefers the interface, which reaches from about 3.9 Å under the boundary to 2.7 Å over it. The boundary is the height at which Si₀.₇₅Ge₀.₂₅, below, meets SiO₂. The energies in sites count from that lowest site at the interface. Every cell is neutral and has one dopant, so in an interior too the dopants form a sheet. Its carriers can pass to the other side, 1 to 2 nm away, so that reference isn't a bulk crystal's at a set Fermi level. The shift, or potential step, is the rise that the dopant gives to the bands of SiO₂ against those of Si₀.₇₅Ge₀.₂₅, from the electrostatic potential at each side's deep atoms. Sb was also tried in place of O or as an interstitial, with DFT only where the potential put that near the lowest. Sites that replace different atoms are compared at the chemical potentials that the crystals Si, Ge and SiO₂ set, which is the oxygen-poor limit, with silica or germania in the quartz form.", "warnings": ["Some of these results are doubtful; see the notes after them."], "dopant_density_in_1e14_per_cm2": 1.66, "segregation_energy_eV": {"from the interior of Si₀.₇₅Ge₀.₂₅": {"r2SCAN": 0.13, "HSE06": 0.15}, "from the interior of SiO₂": {"r2SCAN": null, "HSE06": null}}, "potential_step_eV": {"r2SCAN": -0.65, "HSE06": -0.66}, "lowest_site_at_the_interface": {"relaxed_in": "r2SCAN", "place": "the third atomic layer of Si₀.₇₅Ge₀.₂₅", "sort": "in place of Ge", "height_over_the_boundary_A": -3.2, "neighbours": "3 Si at 2.58 to 2.61 Å and 1 Ge at 2.68 Å", "replaces_atom": 11}, "partition_energy_eV": {"inside SiO₂ less inside Si₀.₇₅Ge₀.₂₅": {"r2SCAN": null, "HSE06": null}}, "at_a_lower_density_in_r2SCAN": {"dopant_density_in_1e14_per_cm2": 0.83, "segregation_energy_eV": {"from the interior of Si₀.₇₅Ge₀.₂₅": 0.08, "from the interior of SiO₂": null}, "potential_step_eV": -0.48, "neighbours_at_the_interface": "3 Si at 2.57 to 2.60 Å and 1 Ge at 2.65 Å"}, "sites": [{"relaxed_in": "r2SCAN", "place": "the interior of Si₀.₇₅Ge₀.₂₅", "sort": "in place of Ge", "height_over_the_boundary_A": -12.8, "neighbours": "3 Si at 2.57 to 2.58 Å and 1 Ge at 2.62 Å", "replaces_atom": 37, "counts_as_the_interface": false, "energy_eV": {"r2SCAN": -0.13, "HSE06": -0.15}, "raises_the_upper_ends_levels_against_the_lowers_by_eV": {"r2SCAN": -0.11}}, {"relaxed_in": "r2SCAN", "place": "the interior of Si₀.₇₅Ge₀.₂₅", "sort": "in place of Si", "height_over_the_boundary_A": -11.4, "neighbours": "3 Si at 2.56 to 2.57 Å and 1 Ge at 2.61 Å", "replaces_atom": 36, "counts_as_the_interface": false, "energy_eV": {"r2SCAN": -0.08}, "raises_the_upper_ends_levels_against_the_lowers_by_eV": {"r2SCAN": -0.17}}, {"relaxed_in": "r2SCAN", "place": "the sixth atomic layer of Si₀.₇₅Ge₀.₂₅", "sort": "in place of Si", "height_over_the_boundary_A": -7.3, "neighbours": "3 Si at 2.56 to 2.58 Å and 1 Ge at 2.62 Å", "replaces_atom": 22, "counts_as_the_interface": false, "energy_eV": {"r2SCAN": 0.0}, "raises_the_upper_ends_levels_against_the_lowers_by_eV": {"r2SCAN": -0.38}}, {"relaxed_in": "r2SCAN", "place": "the third atomic layer of Si₀.₇₅Ge₀.₂₅", "sort": "in place of Ge", "height_over_the_boundary_A": -3.2, "neighbours": "3 Si at 2.57 to 2.59 Å and 1 Ge at 2.62 Å", "replaces_atom": 9, "counts_as_the_interface": true, "energy_eV": {"r2SCAN": 0.12, "HSE06": 0.11}, "potential_step_eV": {"r2SCAN": -0.65, "HSE06": -0.67}}, {"relaxed_in": "r2SCAN", "place": "the third atomic layer of Si₀.₇₅Ge₀.₂₅", "sort": "in place of Si", "height_over_the_boundary_A": -3.2, "neighbours": "3 Si at 2.55 to 2.59 Å and 1 Ge at 2.64 Å", "replaces_atom": 10, "counts_as_the_interface": true, "energy_eV": {"r2SCAN": 0.19}, "potential_step_eV": {"r2SCAN": -0.7}}, {"relaxed_in": "r2SCAN", "place": "the third atomic layer of Si₀.₇₅Ge₀.₂₅", "sort": "in place of Si", "height_over_the_boundary_A": -3.2, "neighbours": "3 Si at 2.57 to 2.60 Å and 1 Ge at 2.63 Å", "replaces_atom": 12, "counts_as_the_interface": true, "energy_eV": {"r2SCAN": 0.13}, "potential_step_eV": {"r2SCAN": -0.69}}, {"relaxed_in": "r2SCAN", "place": "the third atomic layer of Si₀.₇₅Ge₀.₂₅", "sort": "in place of Ge", "height_over_the_boundary_A": -3.2, "neighbours": "3 Si at 2.58 to 2.61 Å and 1 Ge at 2.68 Å", "replaces_atom": 11, "counts_as_the_interface": true, "energy_eV": {"r2SCAN": 0.0, "HSE06": 0.0}, "potential_step_eV": {"r2SCAN": -0.65, "HSE06": -0.66}}, {"relaxed_in": "r2SCAN", "place": "the first atomic layer of Si₀.₇₅Ge₀.₂₅", "sort": "in place of Si", "height_over_the_boundary_A": -0.4, "neighbours": "2 O at 2.00 to 2.01 Å, 1 Si at 2.56 Å and 1 Ge at 2.69 Å", "replaces_atom": 3, "moved_off_that_site_A": 0.5, "moment_muB": {"r2SCAN": 1.0}, "counts_as_the_interface": true, "energy_eV": {"r2SCAN": 2.0}, "potential_step_eV": {"r2SCAN": 0.37}}, {"relaxed_in": "r2SCAN", "place": "the interior of SiO₂", "sort": "in place of Si", "height_over_the_boundary_A": 7.1, "neighbours": "4 O at 1.90 to 2.03 Å", "replaces_atom": 104, "largest_move_of_another_atom_A": 0.6, "moment_muB": {"r2SCAN": 0.9}, "counts_as_the_interface": false, "energy_eV": {"r2SCAN": 5.24, "HSE06": 5.3}, "raises_the_upper_ends_levels_against_the_lowers_by_eV": {"r2SCAN": 0.44}}, {"relaxed_in": "r2SCAN", "place": "the interior of SiO₂", "sort": "in place of Si", "height_over_the_boundary_A": 7.2, "neighbours": "4 O at 1.91 to 2.01 Å", "replaces_atom": 103, "moved_off_that_site_A": 0.5, "largest_move_of_another_atom_A": 0.9, "moment_muB": {"r2SCAN": 1.0}, "counts_as_the_interface": false, "energy_eV": {"r2SCAN": 5.29}, "raises_the_upper_ends_levels_against_the_lowers_by_eV": {"r2SCAN": 0.57}}, {"relaxed_in": "r2SCAN", "place": "the interior of SiO₂", "sort": "in place of O", "height_over_the_boundary_A": 8.8, "neighbours": "2 Si at 2.51 to 2.55 Å", "replaces_atom": 130, "moved_off_that_site_A": 1.5, "largest_move_of_another_atom_A": 0.7, "moment_muB": {"r2SCAN": 1.0}, "counts_as_the_interface": false, "energy_eV": {"r2SCAN": 0.75}, "raises_the_upper_ends_levels_against_the_lowers_by_eV": {"r2SCAN": 0.18}}, {"relaxed_in": "r2SCAN", "place": "the interior of SiO₂", "sort": "in place of O", "height_over_the_boundary_A": 9.0, "neighbours": "2 Si at 2.52 to 2.54 Å", "replaces_atom": 146, "moved_off_that_site_A": 1.5, "largest_move_of_another_atom_A": 0.7, "moment_muB": {"r2SCAN": 1.0}, "counts_as_the_interface": false, "energy_eV": {"r2SCAN": 0.71}, "raises_the_upper_ends_levels_against_the_lowers_by_eV": {"r2SCAN": -0.18}}], "change_in_an_electrons_potential_energy": {"about": "In r²SCAN, with the dopant on that lowest site: the median over the other atoms in slices of 4 Å, against the deep atoms of Si₀.₇₅Ge₀.₂₅.", "height_over_the_boundary_A": [-29, -27, -22, -18, -14, -10, -6, -2, 2, 6, 10, 14, 17], "eV": [0.01, 0.01, 0.0, -0.01, -0.05, -0.15, -0.4, -0.62, -0.63, -0.64, -0.65, -0.65, -0.66]}, "why_null": ["For r²SCAN's segregation energy from SiO₂, HSE06's segregation energy from SiO₂, r²SCAN's partition energy, HSE06's partition energy and the lower density's energy from SiO₂: such values for the interior of SiO₂ missed measurements by 2.5 eV or more, so the calculated energies in the oxide are given only in sites."], "structures": {"about": "Cartesian positions in Å, both relaxed in r²SCAN. The doped one has the lowest site at the interface, and began from PET-MAD's relaxed structure. Atoms count from 1.", "cell": [[7.7711, 0.0, 0.0], [0.0, 7.7711, 0.0], [0.0, 0.0, 60.6034]], "boundary_z": 36.75, "held_atoms": [81, 82, 83, 84, 85, 86, 87, 88, 89, 90, 91, 92, 93, 94, 95, 96, 97, 98, 105, 108, 119, 120, 121, 122, 143, 144, 148, 149, 162], "clean": ["Si 6.078 1.898 36.127", "Si 5.504 5.897 36.236", "Si 1.533 2.021 36.239", "Si 2.359 5.740 36.272", "Ge 5.836 3.930 34.938", "Si 5.748 7.756 34.843", "Ge 1.997 7.765 35.046", "Si 1.937 3.900 34.893", "Ge 3.876 3.869 33.500", "Si 3.837 0.013 33.499", "Ge 0.017 7.734 33.572", "Si 0.004 3.924 33.527", "Si 3.872 1.922 32.124", "Si 3.852 5.846 32.146", "Si 0.005 1.953 32.203", "Si 7.770 5.821 32.138", "Si 5.842 1.911 30.825", "Si 5.811 5.859 30.816", "Si 1.918 1.970 30.807", "Si 1.929 5.806 30.785", "Ge 5.847 3.883 29.454", "Si 5.804 0.002 29.433", "Ge 1.953 0.007 29.431", "Si 1.906 3.882 29.422", "Ge 3.862 3.880 28.041", "Si 3.898 0.006 28.034", "Ge 7.741 7.770 28.027", "Si 0.003 3.886 28.028", "Si 3.880 1.925 26.657", "Si 3.880 5.846 26.668", "Si 7.759 1.962 26.656", "Si 7.761 5.809 26.655", "Si 5.819 1.923 25.308", "Si 5.818 5.848 25.312", "Si 1.935 1.964 25.314", "Si 1.938 5.807 25.317", "Ge 5.842 3.887 23.938", "Si 5.800 -0.001 23.937", "Ge 1.959 -0.001 23.943", "Si 1.917 3.886 23.939", "Ge 3.857 3.885 22.535", "Si 3.897 0.000 22.536", "Ge 7.744 7.770 22.538", "Si 0.013 3.886 22.538", "Si 3.879 1.923 21.163", "Si 3.879 5.848 21.163", "Si 7.766 1.962 21.165", "Si 7.766 5.809 21.164", "Si 5.823 1.923 19.818", "Si 5.823 5.847 19.818", "Si 1.937 1.962 19.817", "Si 1.937 5.809 19.816", "Ge 5.845 3.885 18.445", "Si 5.805 0.000 18.445", "Ge 1.959 0.000 18.444", "Si 1.919 3.885 18.444", "Ge 3.860 3.885 17.041", "Si 3.902 0.000 17.043", "Ge 7.745 0.000 17.041", "Si 0.016 3.885 17.043", "Si 3.882 1.923 15.669", "Si 3.882 5.848 15.670", "Si 7.768 1.963 15.669", "Si 7.768 5.808 15.669", "Si 5.825 1.925 14.323", "Si 5.825 5.846 14.323", "Si 1.940 1.960 14.323", "Si 1.940 5.811 14.323", "Ge 5.845 3.886 12.947", "Si 5.808 0.000 12.954", "Ge 1.960 0.000 12.947", "Si 1.923 3.885 12.955", "Ge 3.858 3.886 11.545", "Si 3.908 0.000 11.554", "Ge 7.743 0.000 11.545", "Si 0.022 3.886 11.554", "Si 3.885 1.919 10.178", "Si 3.885 5.852 10.178", "Si 7.771 1.967 10.179", "Si 7.771 5.805 10.179", "Si 5.828 1.943 8.837", "Si 5.828 5.828 8.837", "Si 1.943 1.943 8.837", "Si 1.943 5.828 8.837", "Ge 5.828 3.886 7.463", "Si 5.828 0.000 7.463", "Ge 1.943 0.000 7.463", "Si 1.943 3.886 7.463", "H 4.639 3.886 6.500", "H 7.017 3.886 6.500", "H 6.982 0.000 6.528", "H 4.674 0.000 6.528", "H 3.132 0.000 6.500", "H 0.754 0.000 6.500", "H 0.789 3.886 6.528", "H 3.097 3.886 6.528", "Si 1.679 1.050 52.481", "Si 4.828 1.709 52.430", "Si 5.708 2.618 49.634", "Si 2.192 5.309 46.961", "Si 3.246 2.500 47.759", "Si 3.583 0.050 45.852", "Si 0.408 5.369 44.372", "Si 7.330 2.585 43.674", "Si 5.673 6.697 53.103", "Si 6.471 5.452 39.114", "Si 0.848 1.687 49.644", "Si 0.660 5.864 52.518", "Si 1.592 6.128 39.198", "Si 4.865 2.544 41.708", "Si 6.780 0.115 45.520", "Si 2.473 6.893 43.010", "Si 6.314 5.527 50.450", "Si 2.009 1.757 41.981", "Si 6.105 2.251 39.030", "Si 1.358 1.457 39.128", "Si 4.096 5.524 40.944", "Si 0.080 6.860 48.335", "H 1.034 1.482 53.723", "H 5.145 3.003 53.045", "H 1.519 4.835 53.103", "H 4.683 6.057 53.972", "O 3.940 5.775 36.702", "O 4.717 2.308 48.401", "O 1.003 2.541 42.951", "O 2.837 7.581 44.433", "O 5.131 1.861 40.260", "O 1.892 7.709 39.144", "O 7.511 1.467 39.168", "O 3.085 1.431 46.548", "O 4.602 4.114 41.515", "O 1.657 0.186 42.106", "O 6.360 3.845 39.051", "O 3.552 1.943 42.427", "O 3.183 6.577 46.803", "O 2.723 5.399 40.089", "O 7.180 4.125 44.143", "O 6.387 6.038 37.602", "O 1.572 5.553 37.682", "O 1.473 5.628 43.175", "O 5.177 0.104 45.642", "O 5.400 1.847 37.623", "O 7.171 6.200 53.504", "O 1.528 7.214 52.289", "O 1.319 5.033 45.647", "O 7.261 1.541 44.912", "O 7.687 1.903 36.373", "O 5.601 0.539 53.247", "O 3.244 1.429 52.516", "O 1.869 2.241 40.446", "O 3.824 6.472 42.227", "O 2.107 2.334 48.888", "O 0.114 5.846 39.786", "O 5.560 4.151 50.108", "O 0.990 1.846 51.244", "O 6.501 6.344 49.065", "O 0.839 0.116 49.308", "O 1.996 2.160 37.808", "O 0.016 5.309 51.121", "O 6.138 2.252 42.645", "O 7.269 6.691 44.551", "O 5.406 6.317 51.535", "O 7.231 2.360 49.160", "O 7.463 7.628 46.965", "O 3.104 4.016 47.231", "O 1.102 5.622 48.117", "O 5.280 6.094 40.001", "O 5.322 1.673 50.885"], "doped": ["Si 6.069 1.935 36.085", "Si 5.479 5.858 36.217", "Si 1.524 2.061 36.199", "Si 2.376 5.706 36.258", "Ge 5.845 3.943 34.858", "Si 5.584 7.774 34.887", "Ge 2.189 7.800 35.115", "Si 1.919 3.916 34.823", "Ge 3.868 3.869 33.432", "Si 3.829 0.021 33.388", "Sb 0.026 7.697 33.541", "Si 0.001 3.922 33.454", "Si 3.863 1.932 32.027", "Si 3.839 5.840 32.055", "Si -0.005 2.053 32.024", "Si 7.755 5.681 31.926", "Si 5.811 1.915 30.703", "Si 5.770 5.841 30.685", "Si 1.932 1.973 30.682", "Si 1.946 5.788 30.653", "Ge 5.821 3.874 29.317", "Si 5.786 -0.002 29.324", "Ge 1.946 0.002 29.318", "Si 1.903 3.874 29.288", "Ge 3.844 3.867 27.885", "Si 3.889 -0.002 27.912", "Ge 7.726 7.763 27.911", "Si -0.008 3.879 27.907", "Si 3.867 1.906 26.520", "Si 3.868 5.846 26.534", "Si 7.746 1.955 26.534", "Si 7.749 5.802 26.534", "Si 5.811 1.910 25.182", "Si 5.809 5.845 25.188", "Si 1.919 1.951 25.188", "Si 1.924 5.803 25.192", "Ge 5.832 3.879 23.817", "Si 5.792 -0.009 23.808", "Ge 1.943 -0.009 23.813", "Si 1.905 3.879 23.819", "Ge 3.845 3.879 22.412", "Si 3.887 -0.007 22.410", "Ge 7.731 7.763 22.403", "Si 0.004 3.879 22.413", "Si 3.870 1.917 21.038", "Si 3.870 5.841 21.038", "Si 7.756 1.958 21.037", "Si 7.756 5.800 21.035", "Si 5.814 1.919 19.692", "Si 5.813 5.841 19.691", "Si 1.929 1.957 19.691", "Si 1.929 5.802 19.690", "Ge 5.837 3.880 18.316", "Si 5.797 -0.005 18.319", "Ge 1.952 -0.005 18.318", "Si 1.912 3.880 18.316", "Ge 3.852 3.881 16.911", "Si 3.895 -0.004 16.916", "Ge 7.737 -0.004 16.914", "Si 0.009 3.881 16.915", "Si 3.877 1.918 15.541", "Si 3.877 5.845 15.541", "Si 7.762 1.959 15.541", "Si 7.763 5.804 15.541", "Si 5.821 1.922 14.194", "Si 5.821 5.843 14.195", "Si 1.935 1.957 14.195", "Si 1.935 5.808 14.195", "Ge 5.842 3.883 12.818", "Si 5.805 -0.003 12.825", "Ge 1.956 -0.003 12.817", "Si 1.919 3.883 12.825", "Ge 3.855 3.884 11.416", "Si 3.905 -0.002 11.424", "Ge 7.740 -0.002 11.415", "Si 0.020 3.884 11.424", "Si 3.885 1.918 10.048", "Si 3.885 5.851 10.048", "Si 7.770 1.965 10.048", "Si 7.770 5.803 10.048", "Si 5.828 1.943 8.705", "Si 5.828 5.828 8.705", "Si 1.943 1.943 8.705", "Si 1.943 5.828 8.705", "Ge 5.828 3.886 7.331", "Si 5.828 0.000 7.331", "Ge 1.943 0.000 7.331", "Si 1.943 3.886 7.331", "H 4.639 3.886 6.369", "H 7.017 3.886 6.369", "H 6.982 0.000 6.397", "H 4.674 0.000 6.397", "H 3.132 0.000 6.369", "H 0.754 0.000 6.369", "H 0.789 3.886 6.397", "H 3.097 3.886 6.397", "Si 1.679 1.050 52.481", "Si 4.828 1.709 52.430", "Si 5.702 2.624 49.630", "Si 2.179 5.315 46.928", "Si 3.238 2.512 47.750", "Si 3.566 0.066 45.823", "Si 0.401 5.383 44.345", "Si 7.309 2.605 43.642", "Si 5.673 6.697 53.103", "Si 6.468 5.492 39.091", "Si 0.846 1.689 49.637", "Si 0.660 5.864 52.518", "Si 1.581 6.177 39.155", "Si 4.843 2.576 41.671", "Si 6.763 0.135 45.498", "Si 2.457 6.921 42.979", "Si 6.316 5.534 50.445", "Si 1.990 1.781 41.944", "Si 6.101 2.296 39.005", "Si 1.340 1.499 39.086", "Si 4.082 5.561 40.910", "Si 0.065 6.876 48.313", "H 1.034 1.482 53.723", "H 5.145 3.003 53.045", "H 1.519 4.835 53.103", "H 4.683 6.057 53.972", "O 3.943 5.610 36.733", "O 4.709 2.320 48.396", "O 0.982 2.557 42.919", "O 2.813 7.613 44.403", "O 5.113 1.896 40.221", "O 1.894 7.756 39.071", "O 7.494 1.487 39.132", "O 3.077 1.442 46.538", "O 4.575 4.145 41.476", "O 1.644 0.207 42.064", "O 6.387 3.882 39.065", "O 3.532 1.971 42.389", "O 3.168 6.584 46.763", "O 2.710 5.452 40.052", "O 7.164 4.147 44.109", "O 6.380 6.042 37.565", "O 1.544 5.577 37.647", "O 1.459 5.654 43.143", "O 5.158 0.115 45.605", "O 5.402 1.934 37.586", "O 7.171 6.200 53.504", "O 1.528 7.214 52.289", "O 1.320 5.023 45.608", "O 7.237 1.560 44.881", "O 7.684 1.839 36.302", "O 5.601 0.539 53.247", "O 3.244 1.429 52.516", "O 1.847 2.272 40.411", "O 3.812 6.502 42.201", "O 2.101 2.346 48.882", "O 0.104 5.921 39.755", "O 5.563 4.158 50.101", "O 0.990 1.839 51.239", "O 6.497 6.357 49.063", "O 0.841 0.121 49.284", "O 1.956 2.237 37.774", "O 0.017 5.314 51.117", "O 6.116 2.282 42.610", "O 7.269 6.707 44.542", "O 5.406 6.317 51.535", "O 7.226 2.359 49.158", "O 7.430 7.657 46.954", "O 3.092 4.027 47.221", "O 1.078 5.635 48.072", "O 5.269 6.130 39.970", "O 5.316 1.679 50.882"]}, "notes_on_the_results": {"warnings": ["The doped cell has a partly filled band. So its step includes the band bending in Si₀.₇₅Ge₀.₂₅ by any carriers that balance the dopant's charge, and isn't a change in the band offset.", "In r²SCAN a site about halfway to the interior of Si₀.₇₅Ge₀.₂₅ differs from the like site there by +0.13 eV, so that reference depends on its depth or its neighbours.", "In r²SCAN Sb lies lower inside Si₀.₇₅Ge₀.₂₅ than on any site that was found at the interface."]}, "run_times": ["r²SCAN relaxation in our DFT code, 49 runs (168 to 336 atoms): 110 to 1,809 s each on 16 vCPUs (AMD EPYC).", "search of the dopant's sites with the learned potential PET-MAD (168 atoms): 677 s on 16 vCPUs (Intel Xeon).", "r²SCAN single point in our DFT code, 26 runs (2 to 336 atoms): 8 to 391 s each on 16 vCPUs (AMD EPYC, Intel Xeon).", "r²SCAN single point in our DFT code, 7 runs (168 to 336 atoms): 276 to 402 s each on 32 vCPUs (AMD EPYC).", "HSE06 single point in our DFT code, 4 runs (168 atoms): 171 to 407 s each on 32 vCPUs (AMD EPYC).", "HSE06 single point in our DFT code, 5 runs (168 atoms): 312 to 2,758 s each on 60 vCPUs (AMD EPYC, Intel Xeon).", "HSE06 single point in our DFT code, 3 runs (2 to 168 atoms): 9 to 164 s each on 16 vCPUs (AMD EPYC).", "run in our DFT code that needed a larger machine, 2 runs (168 to 336 atoms): 568 to 2,500 s each on 32 vCPUs (AMD EPYC, Intel Xeon).", "r²SCAN relaxation in our DFT code (336 atoms): 886 s on 32 vCPUs (AMD EPYC).", "r²SCAN single point in our DFT code (336 atoms): 457 s on 60 vCPUs (AMD EPYC).", "r²SCAN band edges of a bulk crystal in our DFT code, 2 runs (8 atoms): 6 to 10 s each on 16 vCPUs (AMD EPYC).", "HSE06 band edges of a bulk crystal in our DFT code (8 atoms): 12 s on 16 vCPUs (AMD EPYC)."]}